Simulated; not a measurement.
{"formula": "Mn4Nb2O9", "space_group": "P-3c1", "property": "electric field gradients and quadrupole couplings", "method": {"name": "r²SCAN+U (U = 1.7 eV on Mn)", "program": "dft", "known_error": "In our tests on 74 crystals, none a known magnet or with a U, 83 quadrupole couplings lay typically 10% from the measured ones, but small ones can be far off, and in four salts with nearly degenerate d orbitals Fe's Mössbauer splittings were mostly 1.6 to 3 times too large."}, "notes": ["The gradients are for atoms at rest. Vzz is the tensor's principal value of largest size. A coupling is the size of eQVzz/h, for the isotope's tabulated quadrupole moment Q (Stone, IAEA, INDC(NDS)-0833, 2021). A site's number counts its element's sites in the structure's order.", "The gradients are those of the magnetic state, whose order, uneven filling of the orbitals or slight distortion can give a site a gradient or an asymmetry that the structure's symmetry forbids. Where it makes a site's atoms differ, the largest is given. An NQR line leaves out the hyperfine field of that order, which would split it.", "The remaining notes are on the crystal's structure and ground state.", "In our tests on oxides of divalent Mn or Ni, the gap in r²SCAN with a U was mostly too narrow, by up to 1.8 eV.", "r²SCAN+U can choose the wrong magnetic order, or give one to a crystal that really has none."], "values": {"sites": {"Mn1": {"Vzz_1e21_V_per_m2": 1.0, "asymmetry": 0.0, "isotope": "55Mn", "quadrupole_coupling_size_MHz": 8.0, "highest_NQR_line_MHz": 2.4}, "Mn2": {"Vzz_1e21_V_per_m2": 4.02, "asymmetry": 0.0, "isotope": "55Mn", "quadrupole_coupling_size_MHz": 32.1, "highest_NQR_line_MHz": 9.63}, "Nb": {"Vzz_1e21_V_per_m2": 5.61, "asymmetry": 0.0, "Vzz_axis": "along c", "isotope": "93Nb", "quadrupole_coupling_size_MHz": 43.4, "highest_NQR_line_MHz": 7.24}, "O1": {"Vzz_1e21_V_per_m2": -2.87, "asymmetry": 0.43, "isotope": "17O", "quadrupole_coupling_size_MHz": 1.77, "highest_NQR_line_MHz": 0.514}, "O2": {"Vzz_1e21_V_per_m2": -2.58, "asymmetry": 0.52, "isotope": "17O", "quadrupole_coupling_size_MHz": 1.59, "highest_NQR_line_MHz": 0.457}}}, "structure": {"cell": {"a": 5.321, "c": 14.316}, "sites": [["Mn", "4d", "1/3", "2/3", 0.0182], ["Mn", "4d", "1/3", "2/3", 0.3022], ["Nb", "4c", 0, 0, 0.1423], ["O", "6f", 0.2782, 0, 0.25], ["O", "12g", 0.0271, 0.336, 0.9142]], "relaxed_in": "r²SCAN+U (U = 1.7 eV on Mn)", "starting_structure": "a measured one from the Crystallography Open Database"}, "ground_state": {"method": "r²SCAN+U", "program": "dft", "energy_above_hull_meV_per_atom": 0, "magnetic_order": "antiferromagnetic"}, "notes_on_the_results": {"notes": ["By Löwdin's projections, Nb's d orbitals hold 3.08 electrons, and dxy + dx²−y² − (dxz + dyz)/2 − dz² is +0.05, with z along the axis of Vzz. These counts move charge from anions to cations, so they compare only between sites with like neighbours, and to about 0.03 electron. A positive imbalance makes Vzz more positive, but uneven p orbitals, which aren't counted, often outweigh it."]}, "run_times": {"this_property": ["r²SCAN+U single point with electric field gradients (30 atoms, 144 k-points, spin-polarised): 55 s on 16 vCPUs (AMD EPYC).", "r²SCAN+U single point (30 atoms, 144 k-points, spin-polarised): 53 s on 16 vCPUs (AMD EPYC).", "Together these used 29 vCPU-minutes."]}}